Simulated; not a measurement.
{"formula": "Hf4RuCu", "space_group": "P4/mmm", "property": "Bader charges", "method": {"name": "r²SCAN, with Bader's analysis of the density", "program": "our DFT code", "known_error": "In our tests on over 100 crystals, our DFT code's and VASP's mean charges of an element differed by 0.01 e in the median, and by about 0.3 e at most, in perchlorates, where our DFT code's match a calculation with all the electrons."}, "notes": ["Sites are numbered by element in the order of the structure's list, and are given only where an element's atoms differ by 0.05 e or more.", "A Bader charge is not an oxidation state: in a salt it's usually smaller, and in an alloy it also counts how the atoms share the space.", "Our own script averages the atoms' charges, and gives any maximum of the density on a bond between two like atoms of a non-metal or metalloid to those atoms.", "Electrons between the atoms, as in an electride, count as an atom's unless the density has a maximum there.", "The values leave out spin–orbit coupling."], "structure": {"cell": {"a": 3.206, "c": 10.831}, "sites": [["Hf", "2g", 0, 0, 0.3411], ["Hf", "2h", 0.5, 0.5, 0.1501], ["Ru", "1a", 0, 0, 0], ["Cu", "1d", 0.5, 0.5, 0.5]], "relaxed_in": "r²SCAN", "starting_structure": "a calculated one, made by putting other elements into a structure from the Materials Project or the Crystallography Open Database and relaxing it with the learned potential PET-OMat"}, "values": {"mean_charges_e": {"Hf": 0.71, "Ru": -1.69, "Cu": -1.15}, "charges_of_unlike_sites_e": {"Hf1": 0.43, "Hf2": 1.0}, "mean_basin_volumes_Å3": {"Hf": 17.6, "Ru": 21.9, "Cu": 18.9}}, "ground_state": {"method": "r²SCAN", "program": "our DFT code", "energy_above_hull_meV_per_atom": 48, "magnetic_order": "none"}, "run_times": {"this_property": ["Our DFT code, r²SCAN single point with Bader charges (6 atoms, 768 k-points): 28 s on 4 vCPUs (AMD EPYC)."]}}